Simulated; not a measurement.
{"material": "amorphous H₃₈N₃₂Si₃₀ at 2.031 g/cm³", "family": "covalent amorphous films", "design": {"base": "Si", "second": "N", "second_percent": 32, "third": "H", "third_percent": 38, "fourth": null, "fourth_percent": 0, "packing": 81}, "nominal_atomic_percent": {"H": 38.0, "N": 32.0, "Si": 30.0}, "method": "One cell of this glass, which learned potentials quenched from the melt and DFT then relaxed. One cell's values scatter about the glass's. Springs hindered gas molecules from forming while it was hot, and where there is Si they also hinder any O from bonding to C or H. The density is an input. So fast a quench leaves far more dangling bonds than a real film has, and the composition may really crystallise or unmix. VASP then calculated the cells in r²SCAN+rVV10 at one k-point, without spin. A cell counts as relaxed if no force is over 0.15 eV/Å. A learned potential proposes how the ions follow a strain or a field, and directions in which it slides are pinned. That can leave one cell's modulus a fifth too high. The moduli are Voigt's averages, an upper bound. Neighbours are counted within 0.4 Å of the sum of their covalent radii but not across four-membered rings, and their means are over the atoms other than hydrogen. The mean bond length averages each kind of bond's median, and leaves out bonds to hydrogen. The formation energy is from the elements' crystals and molecules, whose runs had their own cutoff and k-meshes, with no correction. The electrons' responses are plain r²SCAN's. The spectrum is of independent electrons on a finer mesh, with the empty bands raised by HSE06's shift. The index is at 633 nm, from ε∞ in a finite field, with that spectrum's dispersion. A defect's absorption can pull a cell's index below √ε∞.", "check_against_measurements": {"summary": "Against measurements on deposited films, at their measured densities, this method's mean error, and its root-mean-square error in a change, were: Young's modulus 15% high and 31% (9 cases, and 4 with no value); index 31% high and 76% (10 cases, and 7 with no value); dielectric constant κ 4% low and 23% (13 cases, and 1 with no value). Over amorphous materials of all sorts, they were 1% high and 2% for 50 bond lengths, and 1% high and 13% for 53 coordination numbers. The index did no better than predicting no change. No formation energy or thermal conductivity was compared.", "properties": {"Young's modulus": {"bar": "missed, with an error in a change of 31%, against a bar of 22% and 143% for predicting no change", "least_change_taken_as_resolved": "37%"}, "dielectric constant κ": {"bar": "missed, with an error in a change of 23%, against a bar of 15% and 40% for predicting no change", "least_change_taken_as_resolved": "27%"}, "mean bond length": {"bar": "missed, with an error in a change of 2.7% among films, against a bar of 2% and 22% for predicting no change", "least_change_taken_as_resolved": "4%"}, "mean coordination number": {"bar": "missed, with an error in a change of 13% (15% among films), against a bar of 10% and 69% for predicting no change", "least_change_taken_as_resolved": "17%"}}, "failed": {"refractive index": "an error in a change of 76%, against a bar of 3.5% and 18% for predicting no change"}}, "atoms_in_the_cell": {"H": 52, "N": 44, "Si": 41}, "density_g_per_cm3": 2.031, "youngs_modulus_gpa": 81.637, "mean_coordination": 3.482, "mean_bond_length_angstrom": 1.754, "formation_energy_ev_per_atom": -0.614, "pressure_gpa": -0.571, "bulk_modulus_gpa": 51.733, "shear_modulus_gpa": 32.998, "failures": [], "structure_from_the_learned_potential": {"cubic_cell_side_angstrom": 11.417, "positions_angstrom": {"H": [[8.81, 7.505, 10.924], [2.256, 3.09, 3.593], [9.709, 9.01, 1.747], [2.946, 5.438, 6.549], [11.392, 9.975, 1.743], [3.48, 5.355, 3.109], [1.085, 7.223, 8.575], [6.806, 6.108, 2.426], [8.457, 3.581, 6.622], [11.396, 7.606, 0.127], [2.64, 7.593, 3.957], [9.045, 6.75, 2.577], [9.505, 3.6, 3.833], [1.373, 9.912, 3.626], [2.191, 1.153, 2.37], [9.449, 8.596, 3.817], [1.878, 10.904, 5.546], [0.368, 4.097, 7.355], [4.886, 1.399, 3.205], [0.493, 3.088, 2.049], [1.44, 8.55, 5.671], [2.079, 5.035, 4.92], [5.151, 9.769, 0.893], [5.624, 0.151, 11.316], [0.052, 4.956, 3.538], [7.734, 5.379, 0.421], [2.353, 9.751, 1.442], [3.698, 9.759, 3.798], [8.91, 5.568, 5.618], [10.195, 10.968, 4.229], [3.303, 1.342, 0.034], [9.335, 10.756, 7.108], [7.056, 2.094, 3.81], [10.086, 6.477, 9.178], [5.493, 5.891, 4.11], [5.343, 10.599, 4.702], [10.535, 1.546, 3.259], [2.293, 8.272, 9.915], [10.761, 5.044, 11.239], [3.895, 2.95, 5.682], [7.277, 9.515, 9.434], [11.084, 9.643, 11.149], [7.843, 7.177, 8.745], [0.012, 7.395, 4.526], [6.072, 4.457, 2.282], [10.03, 2.024, 6.99], [9.919, 2.79, 9.899], [2.123, 7.787, 1.274], [0.428, 6.779, 6.746], [11.271, 7.207, 2.55], [11.212, 0.66, 5.425], [10.859, 4.402, 1.364]], "N": [[6.942, 4.912, 11.412], [9.919, 5.549, 5.535], [2.041, 6.758, 1.268], [7.894, 10.192, 4.969], [7.547, 1.841, 0.221], [5.885, 5.626, 6.616], [5.546, 3.064, 7.712], [10.276, 1.486, 0.735], [1.336, 0.696, 2.073], [5.016, 5.204, 9.401], [3.088, 7.826, 10.367], [7.252, 8.584, 1.875], [0.983, 2.409, 10.486], [6.003, 3.466, 2.061], [9.722, 8.326, 6.319], [0.384, 10.083, 7.553], [4.146, 5.607, 0.501], [8.689, 10.652, 11.405], [0.251, 3.238, 5.37], [1.94, 5.3, 10.093], [2.173, 11.378, 9.464], [5.708, 7.595, 11.028], [5.023, 7.678, 8.264], [3.151, 9.543, 7.366], [5.48, 2.716, 10.589], [3.115, 5.816, 7.477], [2.926, 2.824, 6.079], [9.672, 9.118, 9.081], [7.742, 3.417, 5.92], [7.461, 7.363, 4.636], [1.098, 1.424, 7.532], [0.701, 4.47, 8.233], [4.776, 7.977, 5.424], [8.398, 11.321, 2.377], [6.58, 0.926, 6.152], [4.588, 7.692, 2.395], [6.553, 0.625, 8.929], [4.737, 10.012, 9.543], [4.063, 0.756, 7.682], [5.244, 3.488, 4.867], [10.844, 5.243, 0.81], [10.745, 0.279, 9.618], [5.993, 9.885, 7.114], [3.052, 2.805, 9.107]], "Si": [[1.274, 10.398, 2.243], [6.084, 3.93, 6.247], [1.699, 9.752, 6.454], [6.284, 10.333, 8.776], [5.707, 1.355, 7.579], [2.797, 6.297, 11.092], [11.329, 1.816, 6.305], [10.783, 1.777, 10.521], [10.579, 4.32, 4.535], [10.122, 9.567, 7.48], [4.667, 8.759, 6.97], [5.674, 8.432, 1.177], [9.078, 7.525, 9.469], [8.795, 11.404, 4.075], [10.018, 10.253, 10.344], [3.938, 8.32, 3.926], [0.206, 6.676, 1.241], [1.54, 3.735, 9.53], [2.446, 1.475, 10.282], [6.566, 3.276, 0.438], [6.317, 1.189, 10.553], [1.674, 5.894, 8.431], [8.707, 0.761, 0.883], [5.954, 6.691, 5.231], [8.592, 8.637, 5.02], [3.677, 6.28, 2.005], [6.425, 10.698, 5.683], [4.781, 6.048, 7.907], [0.673, 0.055, 8.546], [4.651, 8.309, 9.823], [7.715, 1.815, 5.234], [7.68, 7.194, 2.885], [10.768, 7.022, 5.786], [5.599, 2.66, 3.508], [11.369, 1.719, 2.055], [1.9, 3.562, 4.951], [2.778, 1.923, 7.47], [4.815, 3.497, 9.228], [5.579, 5.841, 10.937], [8.483, 9.771, 1.508], [3.53, 10.759, 8.551]]}}, "structure_relaxed_by_dft": {"cubic_cell_side_angstrom": 11.417, "positions_angstrom": {"H": [[8.8, 7.478, 10.856], [1.896, 3.063, 3.709], [9.718, 8.937, 1.681], [2.966, 5.362, 6.558], [11.251, 10.047, 1.802], [3.503, 5.301, 3.131], [1.086, 7.195, 8.547], [6.832, 6.094, 2.426], [8.392, 3.943, 6.631], [11.393, 7.611, 0.203], [2.645, 7.675, 3.933], [9.085, 6.769, 2.558], [9.338, 3.664, 3.742], [1.397, 9.835, 3.576], [2.275, 1.061, 2.27], [9.413, 8.669, 3.745], [1.855, 10.887, 5.472], [0.35, 4.011, 7.395], [3.999, 2.177, 2.894], [0.667, 3.068, 1.814], [1.516, 8.511, 5.699], [1.728, 4.958, 5.121], [5.137, 9.77, 0.891], [5.664, 0.16, 11.391], [0.005, 4.813, 3.524], [7.763, 5.417, 0.447], [2.167, 9.616, 1.328], [3.809, 9.809, 3.716], [8.86, 5.675, 5.574], [10.113, 11.19, 4.181], [3.379, 1.347, 0.043], [9.352, 10.779, 7.153], [6.082, 1.19, 3.448], [10.143, 6.439, 9.156], [5.519, 5.877, 4.071], [5.277, 10.827, 4.861], [10.671, 1.718, 3.218], [2.312, 8.236, 9.896], [10.781, 4.989, 11.252], [3.81, 3.011, 5.588], [7.357, 9.492, 9.439], [11.128, 9.553, 11.153], [7.922, 7.173, 8.617], [0.13, 7.433, 4.536], [6.223, 4.388, 2.425], [10.286, 2.274, 7.798], [9.964, 2.761, 9.896], [2.155, 7.758, 1.267], [0.307, 6.81, 6.816], [11.298, 7.101, 2.615], [10.955, 0.546, 5.988], [10.823, 4.391, 1.402]], "N": [[6.995, 4.924, 0.004], [9.852, 5.674, 5.364], [2.071, 6.726, 1.258], [7.856, 10.274, 4.901], [7.613, 1.845, 0.207], [5.842, 5.607, 6.561], [5.601, 3.09, 7.742], [10.339, 1.443, 0.711], [1.384, 0.636, 2.022], [5.046, 5.219, 9.394], [3.118, 7.79, 10.332], [7.27, 8.561, 1.836], [1.04, 2.374, 10.491], [6.183, 3.413, 2.136], [9.736, 8.406, 6.24], [0.446, 10.046, 7.559], [4.186, 5.582, 0.496], [8.757, 10.624, 11.35], [11.345, 3.173, 5.479], [1.969, 5.271, 10.082], [2.263, 11.298, 9.533], [5.721, 7.584, 11.016], [5.041, 7.679, 8.224], [3.224, 9.606, 7.321], [5.543, 2.744, 10.622], [3.127, 5.792, 7.466], [2.874, 2.847, 6.088], [9.747, 9.084, 9.049], [7.756, 3.539, 5.944], [7.453, 7.41, 4.601], [1.222, 1.376, 7.608], [0.745, 4.425, 8.23], [4.802, 8.007, 5.391], [8.411, 11.284, 2.29], [6.828, 0.991, 6.307], [4.606, 7.665, 2.377], [6.593, 0.617, 9.004], [4.809, 9.989, 9.524], [4.164, 0.783, 7.705], [5.247, 3.339, 4.859], [10.864, 5.214, 0.818], [10.842, 0.226, 9.628], [6.074, 9.902, 7.115], [3.131, 2.803, 9.144]], "Si": [[1.208, 10.357, 2.21], [6.073, 3.886, 6.186], [1.742, 9.765, 6.435], [6.363, 10.326, 8.786], [5.811, 1.391, 7.633], [2.84, 6.266, 11.075], [10.534, 1.891, 6.388], [10.842, 1.737, 10.493], [10.429, 4.3, 4.508], [10.177, 9.592, 7.452], [4.727, 8.798, 6.94], [5.678, 8.428, 1.163], [9.133, 7.505, 9.406], [8.679, 0.134, 3.985], [10.105, 10.213, 10.321], [3.97, 8.354, 3.888], [0.232, 6.632, 1.273], [1.593, 3.68, 9.516], [2.507, 1.435, 10.289], [6.642, 3.286, 0.495], [6.348, 1.199, 10.602], [1.692, 5.863, 8.425], [8.76, 0.739, 0.839], [5.958, 6.694, 5.201], [8.566, 8.726, 4.968], [3.713, 6.227, 2.013], [6.47, 10.84, 5.729], [4.793, 6.04, 7.878], [0.781, 0.055, 8.529], [4.679, 8.297, 9.795], [8.223, 1.869, 5.648], [7.71, 7.191, 2.866], [10.763, 7.073, 5.735], [5.371, 2.507, 3.421], [0.057, 1.738, 1.98], [1.622, 3.455, 5.111], [2.801, 1.891, 7.457], [4.853, 3.5, 9.249], [5.621, 5.83, 10.927], [8.511, 9.742, 1.454], [3.604, 10.78, 8.554]]}}, "run_times": ["melt and quenches on learned NEPs in LAMMPS, and an anneal on PET-MAD-S 1.6, 6 runs (134 to 137 atoms): 7,735 to 9,800 s each on 4 vCPUs (AMD EPYC).", "r²SCAN+rVV10 relaxation in VASP, 6 runs (134 to 137 atoms): 1,098 to 2,842 s each on 16 vCPUs (AMD EPYC).", "r²SCAN response to a field in VASP, 4 runs (135 to 137 atoms): 641 to 1,452 s each on 16 vCPUs (AMD EPYC, Intel Xeon).", "r²SCAN+rVV10 force constants in VASP, 4 runs (135 to 137 atoms): 590 to 1,271 s each on 16 vCPUs (AMD EPYC, Intel Xeon).", "r²SCAN+rVV10 elastic constants in VASP, 6 runs (134 to 137 atoms): 791 to 1,613 s each on 16 vCPUs (AMD EPYC, Intel Xeon).", "HSE06 levels in VASP, 4 runs (135 to 137 atoms): 125 to 250 s each on 16 vCPUs (AMD EPYC, Intel Xeon).", "r²SCAN optical spectrum in VASP, 4 runs (135 to 137 atoms): 370 to 720 s each on 16 vCPUs (AMD EPYC, Intel Xeon)."]}